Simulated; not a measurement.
{"step": "SiH2Cl2* → SiH2Cl* + Cl*", "covered_by": "PF3*, 3 in the cell, or 2.6 a nm²", "face": "NiSi(111)", "about": "Part of a network of reactions for the thermal atomic layer deposition of NiSi on itself. The slab was cut from the crystal at rev-vdW-DF2's lattice (a = 5.156, b = 3.364, c = 5.600 Å), and is 8.2 Å thick, with its lowest 57% of atoms held and Ni and Si outermost. In rev-vdW-DF2 it had the lowest surface energy, by only 1 to 3%, of 39 endings of 9 low-index faces that aren't polar, each in its smallest cell, at chemical potentials midway between those of the film's equilibria with its two neighbouring solids. In rev-vdW-DF2's tests of this slab with Cl, CO and an adatom, a finer k-mesh than the energies' moved an energy of adsorption by up to 0.01 eV (0.8%), a wider cell (where the site was the same) by 0.009 eV (0.7%), and more held layers by 0.03 eV (2.3%), where the percentages are of those energies' mean size.", "method": "Plane-wave PAW DFT in our DFT code. rev-vdW-DF2 made the structures and vibrations, from starts that learned potentials proposed, and r²SCAN+rVV10, optB88-vdW and RPBE are single points on those structures. optB88-vdW is close kin to rev-vdW-DF2, so their agreement shows little. RPBE has no dispersion, so it binds large fragments too weakly, to the slab and to each other. A star marks what is adsorbed. Energies are electronic, with no zero-point energy unless they say so. PET-MAD ran with D3 dispersion. The slab is Ni42Si48, with its lowest 51 atoms held, in a cell of 1.16 nm² by 25 Å, with a dipole correction. Its k-mesh is 2×2 shifted for structures and 3×3 shifted for energies, which are extrapolated from a Gaussian smearing of 0.2 eV. Each energy had a search for lower electronic states. rev-vdW-DF2's also tested for a magnet, and the other methods have spin only where it found one. In a bond or a structure the slab's atoms are marked (s) and the layer's (l), and z is from the slab's highest atom under the layer alone. Atoms count as bonded within 1.22 times the sum of their covalent radii plus 0.1 Å, and hollows of different stacking aren't told apart. Wavenumbers are with the slab held still, so by the reduced mass the stretch of a bond to one of its atoms is too low, by up to about half where that atom is much the lighter. The layer is held still too, so the stretch of a heavy atom's bond to one of its light atoms can be several times too low. The layer's copies are spectators, and whatever the equation names is added to them. Every structure has that same count, which stay whole on the slab but are arranged anew, and its energy is taken against the layer alone, as its own search arranged it, which needn't be the lowest way. What is added can squeeze the spectators into the rest of a small cell, which can cost more than on a wide face at this coverage. Only a metal atom that is added, bare or in a complex, may bond to spectators, and not if one of its ligands is their like. Any other bond to one counts as another species, and so as another step. Whether such a layer would form, or last at a process's temperature, isn't tested here. Each reactant and product is at its lowest found, in a cell of its own with the whole layer. But SiH2Cl2* was sought by landing the free molecule, so a lower form may lie behind a barrier. A path may pass through such a form, and the values still count from the given one.", "the_layer_alone_in_rev-vdW-DF2": {"copies_by_their_bonds": {"P to 1 Ni": 3}}, "search": "The learned potential PET-MAD began 18 scans and 40 guesses with the bonds half made, tried tops in 80 further arrangements of the spectators, and refined the lowest. DFT tried 2 of its lowest paths, and a lower one may exist. Moves between sites, of the spectators too, are taken to be faster than the step.", "known_errors": ["Against 15 barriers of small molecules on Ru, Rh, Ir and NiAl, derived from measurements (three are those of functionals that match molecular beams, one of them RPBE), the mean absolute error was 0.41 eV (46% of the mean size) in rev-vdW-DF2, 0.50 (55%) in r²SCAN+rVV10, 0.35 (39%) in optB88-vdW and 0.16 (18%) in RPBE. On average rev-vdW-DF2 put the 7 from the gas 0.56 eV (77%) too low, the 5 splittings on the surface 0.29 eV (31%) too low and the 3 recombinations 0.28 eV (22%) too high. In rev-vdW-DF2, 29 differences between them of over 0.2 eV (0.87 on average) were 58% off, and 86% had the right sign. So rev-vdW-DF2 missed our pass mark (0.2 eV and 25%, with differences under 50% off and 85% right in sign). RPBE met it. Trends between faces are barely tested. No measured case had a halogen, a precursor or a large ligand, or was on Mo or a silicide.", "That check is of clean faces. Among spectators only two values were checked, water's binding among O on Ru and CO's barrier to burning among O on Rh (with 0.44 of a layer, against the measured 0.5), and the mean absolute error was 0.18 eV (20% of the mean size) in rev-vdW-DF2, 0.33 (37%) in r²SCAN+rVV10, 0.18 (21%) in optB88-vdW and 0.27 (30%) in RPBE. These are too few for a pass.", "A lower arrangement may exist. A fragment that is no step's reactant has seldom had such a start.", "Of 161 random states and tops on covered faces, a search twice as long from another seed found one lower by over 0.1 eV for 29 (18%), by 1.12 eV at most, and only a higher one for 25. It found one for 1 of the 2 that had none.", "In 14 random cases with no spin in the narrower cells, VASP's r²SCAN+rVV10 gave the saddles' heights over their two ends within 0.008 eV of this program's on average (1.0% of their mean size), and 0.04 eV at worst."], "outcome": "The top is a saddle that was converged on DFT's forces, with a negative curvature along its mode. DFT relaxations from its two sides gave the structures before and after it. Those could stop at 0.05 eV/Å, so either may be a shelf and no true minimum. The saddle's mode hardly changes the reacting Si–Cl distance, so it's mainly another motion, such as a turn, a slide or an approach to the slab.", "top_above_the_reactants_eV": {"covered": {"rev-vdW-DF2": 0.59, "r²SCAN+rVV10": 0.58, "optB88-vdW": 0.64, "RPBE": 0.87, "range": "0.29 eV, 43% of their mean size (0.06 eV without RPBE)"}, "clean": {"rev-vdW-DF2": 0.32, "r²SCAN+rVV10": 0.27, "optB88-vdW": 0.41, "RPBE": 0.51}}, "top_above_the_free_molecule_eV": {"covered": {"rev-vdW-DF2": 0.24, "r²SCAN+rVV10": 0.15, "optB88-vdW": 0.15, "RPBE": 1.36, "range": "1.21 eV, 255% of their mean size (0.09 eV without RPBE)", "signs": "agree"}, "clean": {"rev-vdW-DF2": -0.08, "r²SCAN+rVV10": -0.15, "optB88-vdW": -0.08, "RPBE": 0.72}}, "top_above_the_products_eV": {"covered": {"rev-vdW-DF2": 2.04, "r²SCAN+rVV10": 2.22, "optB88-vdW": 2.06, "RPBE": 1.93, "range": "0.29 eV, 14% of their mean size (0.18 eV without RPBE)"}, "clean": {"rev-vdW-DF2": 1.65, "r²SCAN+rVV10": 1.78, "optB88-vdW": 1.71, "RPBE": 1.72}}, "reaction_energy_eV": {"covered": {"rev-vdW-DF2": -1.44, "r²SCAN+rVV10": -1.64, "optB88-vdW": -1.41, "RPBE": -1.06, "range": "0.58 eV, 42% of their mean size (0.23 eV without RPBE)", "signs": "agree"}, "clean": {"rev-vdW-DF2": -1.33, "r²SCAN+rVV10": -1.51, "optB88-vdW": -1.31, "RPBE": -1.21}}, "rise_of_the_top_from_the_clean_face_eV": {"rev-vdW-DF2": 0.32, "r²SCAN+rVV10": 0.29, "optB88-vdW": 0.23, "RPBE": 0.64, "range": "0.41 eV, 111% of their mean size (0.09 eV without RPBE)", "signs": "agree"}, "rates": {"about": "By transition-state theory, at kT/h over the highest in free energy of the top and the two sides, with no tunnelling, diffusion or count of equivalent paths. Where two fragments meet, a constant is per site, and is to be multiplied by both coverages. The adsorbate's atoms vibrate harmonically on a rigid slab, with imaginary modes and those under 50 cm⁻¹ raised to that, which understates the entropy of what is loosely bound. They leave out the layer's own vibrations and the entropy of its arrangements.", "°C": [200, 300, 400], "forward": {"rev-vdW-DF2_zero_point_change_to_the_top_eV": -0.03, "rev-vdW-DF2_prefactor_over_the_top_at_300_°C_per_s": "9.7e+11", "log10_rate_constant_per_s": {"rev-vdW-DF2": [6.0, 7.1, 7.8], "r²SCAN+rVV10": [6.2, 7.2, 7.9], "optB88-vdW": [5.5, 6.6, 7.4], "RPBE": [3.1, 4.7, 5.8], "range": [3.1, 2.5, 2.1], "range_without_RPBE": [0.7, 0.6, 0.5]}}, "backward": {"rev-vdW-DF2_zero_point_change_to_the_top_eV": -0.02, "rev-vdW-DF2_prefactor_over_the_top_at_300_°C_per_s": "1.1e+13", "log10_rate_constant_per_s": {"rev-vdW-DF2": [-8.5, -4.7, -2.1], "r²SCAN+rVV10": [-10.4, -6.3, -3.5], "optB88-vdW": [-8.7, -4.9, -2.2], "RPBE": [-7.3, -3.8, -1.3], "range": [3.1, 2.5, 2.2], "range_without_RPBE": [1.9, 1.6, 1.4]}}, "from_the_gas": {"about": "Of an ideal gas that is trapped at every collision, and then either leaves or takes this step, on 15 sites a nm². It assumes a free way to where the path begins, which may be a ready hole in the layer, so the real chance may be orders of magnitude lower.", "collisions_per_site_and_s_at_10_Pa": [8000.0, 7300.0, 6700.0], "log10_chance_per_collision_if_the_way_in_is_free": {"rev-vdW-DF2": [-6.9, -6.3, -5.9], "r²SCAN+rVV10": [-6.0, -5.6, -5.2], "optB88-vdW": [-6.0, -5.6, -5.2], "RPBE": [-18.9, -16.2, -14.3], "range": [12.9, 10.6, 9.1], "range_without_RPBE": [0.9, 0.7, 0.7]}}}, "in_rev-vdW-DF2": {"apart": {"SiH2Cl2*": "it lies clear of the slab", "Cl*": "Cl to 1 Si", "SiH2Cl*": "Si to 1 Si"}, "along_the_path": {"before": {"eV_against_the_top_on_the_structures_mesh": -0.4, "parting_Si2–Cl5_Å": 2.07, "bonded": "it lies clear of the slab"}, "top": {"eV_against_the_top_on_the_structures_mesh": 0.0, "parting_Si2–Cl5_Å": 2.07, "bonded": "Si to 1 Ni; H to 1 Ni"}, "after": {"eV_against_the_top_on_the_structures_mesh": -1.12, "parting_Si2–Cl5_Å": 3.48, "bonded": "Si to 1 Ni and 1 Si; H to 1 Ni; Cl to 1 Si"}}, "at_the_top": {"bonds_to_the_slab_Å": {"Si2–Ni(s)": [2.69], "H4–Ni(s)": [1.61]}, "own_bonds_Å": {"Cl1–Si2": 2.05, "Si2–H3": 1.49, "Si2–H4": 1.6, "Si2–Cl5": 2.07}, "bader_charge_e": -0.05, "bader_charges_e": {"Cl1": -0.73, "Si2": 2.58, "H3": -0.61, "H4": -0.56, "Cl5": -0.73}, "work_function_eV": {"the_layer_alone": 5.04, "with_it": 4.75}, "wavenumbers_cm-1": "127i 30 54 78 108 112 179 396 469 556 721 799 1205 1609 2172", "to_the_nearest_spectators_Å": ["Cl5–F(l) 3.43", "Cl1–F(l) 3.51", "Si2–P(l) 3.78"], "structure_Å": "Cl1 0.00 0.00 2.92; Si2 0.02 2.02 2.56; H3 -0.60 2.62 3.77; H4 -1.13 2.47 1.53; Cl5 1.94 2.78 2.55; Ni(s) -0.69 2.39 -0.01; F(l) 3.58 -0.20 2.99; F(l) -1.66 -3.09 2.99; P(l) -2.04 5.15 2.06"}}, "notes": ["On the clean face, the saddle's mode hardly changes the reacting Si–Cl distance, so it's mainly another motion, such as a turn, a slide or an approach to the slab.", "In RPBE the reactant lies above the free molecule at this structure, so barriers and rates from that state mean little there."], "run_times": ["a search for a fragment's layers with the learned potential PET-MAD (126 atoms): 3,081 s on 16 vCPUs (AMD EPYC).", "anneals by molecular dynamics, and relaxations with a learned potential, and not DFT (102 atoms): 28 s on one shared H100.", "relaxations with a learned potential, and not DFT (102 atoms): 2 s on one shared H100.", "rev-vdW-DF2 relaxation of a slab in our DFT code, 4 runs (102 atoms): 90 to 108 s each on 16 vCPUs (AMD EPYC).", "rev-vdW-DF2 single point on a slab in our DFT code, with a search for lower electronic states, 3 runs (102 to 107 atoms): 101 to 672 s each on 16 vCPUs (AMD EPYC, Intel Xeon).", "a search for a fragment's poses with the learned potential PET-MAD (95 atoms): 630 s on 16 vCPUs (AMD EPYC).", "a search for a step's saddles with the learned potential PET-MAD, 2 runs (95 to 107 atoms): 1,776 to 3,853 s each on 16 vCPUs (AMD EPYC, Intel Xeon).", "a search for a fragment's poses among spectators with the learned potential PET-MAD (107 atoms): 720 s on 16 vCPUs (Intel Xeon).", "rev-vdW-DF2 search for a saddle and its ends in our DFT code, with the learned potential PET-MAD choosing the steps (107 atoms): 1,318 s on 16 vCPUs (Intel Xeon).", "r²SCAN+rVV10 single point on a slab in our DFT code, with a search for lower electronic states, 2 runs (102 to 107 atoms): 225 to 530 s each on 16 vCPUs (AMD EPYC, Intel Xeon).", "optB88-vdW single point on a slab in our DFT code, with a search for lower electronic states, 2 runs (102 to 107 atoms): 63 to 132 s each on 16 vCPUs (AMD EPYC, Intel Xeon).", "RPBE single point on a slab in our DFT code, with a search for lower electronic states, 2 runs (102 to 107 atoms): 51 to 52 s each on 16 vCPUs (AMD EPYC).", "rev-vdW-DF2 force constants of an adsorbate by finite differences in our DFT code (107 atoms): 1,061 s on 16 vCPUs (Intel Xeon)."]}